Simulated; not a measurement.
{"formula": "Gd3NbO7", "space_group": "P-1", "property": "dielectric response", "method": {"name": "r²SCAN finite displacements for the vibrations and the Born charges, by forces and Berry phases, and PBEsol perturbation theory for the electronic permittivity, at 0 K, in its magnetic order and averaged over that order's domains", "program": "dft", "known_error": "In our tests on magnetic insulators, nearly all with a U, PBEsol's electronic permittivity on its own structures was typically 17% above the measured one (17 crystals, whose mean errors ran from 5 to 40%), and in CrN, where it stood in as it does here, both permittivities were about 35% above those of one measured film."}, "notes": ["The indices and the reflectance, at normal incidence, hold well below the gap and above the vibrations, and the polarisability is by Clausius and Mossotti's relation. A single permittivity is a mean over directions, and the single index and the reflectance follow from the mean electronic permittivity. The principal indices are listed lowest first, and the birefringence is their spread.", "Tensors have x along a and y in the plane of a and b, and a Born tensor is that of the atom at its site's listed position, with a row for each direction of the field. An element's sites are numbered in the structure's order.", "The listed frequencies are harmonic, at Γ and transverse, with each degenerate set given once. Stability away from Γ wasn't calculated.", "The remaining notes are on the crystal's structure and ground state.", "In a wide-gap oxide of Ti, V, Nb, Ta, Mo or W, the gap in r²SCAN is typically 0 to 15% below the measured edge of absorption, by our tests.", "r²SCAN can choose the wrong magnetic order, or give one to a crystal that really has none."], "caution": "Some of these results are doubtful; see the notes after them.", "structure": {"cell": {"a": 6.41, "b": 6.522, "c": 7.625, "alpha": 73.17, "beta": 89.82, "gamma": 82.61}, "sites": [["Gd", "2i", 0.2613, 0.4645, 0.383], ["Gd", "2i", 0.2609, 0.4597, 0.8898], ["Gd", "2i", 0.4537, 0.9931, 0.7502], ["Nb", "1a", 0, 0, 0], ["Nb", "1b", 0, 0, 0.5], ["O", "2i", 0.0767, 0.6727, 0.1015], ["O", "2i", 0.0788, 0.6796, 0.5567], ["O", "2i", 0.0811, 0.9644, 0.7598], ["O", "2i", 0.2879, 0.0689, 0.0158], ["O", "2i", 0.2889, 0.0699, 0.4504], ["O", "2i", 0.4421, 0.3496, 0.6645], ["O", "2i", 0.4575, 0.3623, 0.1587]], "relaxed_in": "r²SCAN", "starting_structure": "a calculated one from the Alexandria database"}, "values": {"static_permittivity": 42.3, "electronic_permittivity": 5.22, "ionic_permittivity": 37.1, "refractive_index": 2.28, "principal_refractive_indices": [2.244, 2.286, 2.322], "birefringence": 0.077, "reflectance_below_the_gap": 0.153, "electronic_polarisability_Å3_per_formula_unit": 21.1, "static_permittivity_tensor": [[23.5, 3.0, -0.8], [3.0, 45.4, 5.3], [-0.8, 5.3, 58.1]], "electronic_permittivity_tensor": [[5.15, 0.15, -0.06], [0.15, 5.29, 0.01], [-0.06, 0.01, 5.21]], "born_charges_e": [{"site": "Gd1", "mean": 4.05, "tensor": [[3.98, 0.17, -0.12], [-0.01, 3.94, 0.07], [-0.08, 0.04, 4.22]]}, {"site": "Gd2", "mean": 3.96, "tensor": [[4.05, 0.54, -0.11], [0.43, 3.93, 0.09], [-0.06, 0.13, 3.91]]}, {"site": "Gd3", "mean": 4.1, "tensor": [[4.19, -0.57, 0.16], [-0.35, 4.3, -0.17], [0.05, -0.18, 3.81]]}, {"site": "Nb1", "mean": 7.29, "tensor": [[7.02, 0.53, -0.63], [0.41, 7.21, 0.25], [-1.4, 0.63, 7.63]]}, {"site": "Nb2", "mean": 7.33, "tensor": [[6.95, 0.67, 0.2], [0.98, 7.23, 0.21], [0.96, -0.14, 7.81]]}, {"site": "O1", "mean": -2.74, "tensor": [[-2.14, 0.22, -0.19], [0.1, -3.67, 0.66], [-0.1, 0.76, -2.42]]}, {"site": "O2", "mean": -2.76, "tensor": [[-2.02, 0.36, 0.04], [0.16, -4.15, 0.32], [0.03, 0.24, -2.11]]}, {"site": "O3", "mean": -3.04, "tensor": [[-2.02, 0.07, 0.02], [0.07, -1.72, -1.25], [0.03, -1.27, -5.39]]}, {"site": "O4", "mean": -2.74, "tensor": [[-3.99, -0.59, -0.12], [-0.59, -2.06, -0.02], [-0.28, -0.09, -2.17]]}, {"site": "O5", "mean": -2.76, "tensor": [[-3.99, -0.32, 0.41], [-0.29, -2.02, -0.1], [0.56, -0.05, -2.26]]}, {"site": "O6", "mean": -2.66, "tensor": [[-2.38, -0.24, 0.06], [-0.16, -2.9, 0.1], [0.11, 0.05, -2.71]]}, {"site": "O7", "mean": -2.72, "tensor": [[-2.67, -0.24, 0.07], [-0.06, -2.88, 0.06], [-0.04, 0.12, -2.6]]}], "infrared_active_frequencies_cm-1": [60, 68, 89, 100, 103, 130, 141, 161, 170, 191, 199, 204, 221, 237, 271, 273, 289, 300, 317, 328, 339, 344, 352, 370, 404, 433, 450, 490, 502, 543, 546, 596, 608], "permittivity_that_each_adds": [5.29, 2.87, 1.89, 1.58, 0.27, 4.11, 2.55, 1.91, 1.11, 1.97, 2.05, 0.76, 1.32, 0.94, 1.02, 1.3, 1.09, 1.37, 0.37, 0.58, 0.5, 0.18, 0.01, 0.83, 0.16, 0.23, 0.17, 0.07, 0.13, 0.09, 0.1, 0.18, 0.08], "other_optical_frequencies_cm-1": [85, 96, 114, 118, 123, 128, 144, 174, 181, 200, 236, 258, 280, 291, 326, 347, 363, 374, 381, 413, 426, 437, 461, 496, 517, 553, 618, 628, 730, 850], "highest_polar_longitudinal_frequency_cm-1": 697}, "ground_state": {"method": "r²SCAN", "program": "dft", "energy_above_hull_meV_per_atom": 0, "magnetic_order": "ferrimagnetic", "kind_of_order_is_decided_in_this_method": false}, "notes_on_the_results": {"notes": ["Those differ slightly, which adds to the error of any difference between the runs, and can by itself fail a check.", "Perturbation theory here doesn't take r²SCAN with spin, so the electronic permittivity is PBEsol's, on the same structure. HSE06 gave no electronic permittivity. The response to a field didn't converge with the k-points of our usual mesh, and no finer one was run. So PBEsol stood in for HSE06. In our tests PBEsol+U's value was 8 to 34% above HSE06's in seven magnets, and 81% in one with a narrow gap, so it doesn't compare well with another crystal's in HSE06.", "Of the 37.1 that the ions add to the mean permittivity, 5.29 comes from the vibration at 60 cm⁻¹ (kinetic energy 63% Nb and 31% Gd) and 4.11 from that at 130 cm⁻¹ (52% O and 40% Gd). The polar vibrations' mean frequency, weighted by what each adds and taken over inverse squares, is 107 cm⁻¹.", "The lowest optical vibration's kinetic energy is 63% Nb and 31% Gd, and the highest one's 100% O.", "The structure's symmetry forbids piezoelectricity.", "For comparison, the crystal was relaxed again and calculated wholly in PBEsol. Its volume there is 1.9% smaller. Its gap on the k-mesh is then 2.63 eV. That gives a mean electronic permittivity of 5.24 and a static one of 40.3, with the lowest vibration at 62 cm⁻¹. That relaxation, and any run in PBEsol with phonons or Berry phases, count in this record's times, but not in its values.", "A separate calculation in HSE06, on the structure that is given, and free to go on to a finer k-mesh, gave a mean electronic permittivity of 4.31.", "The remaining notes are on the crystal's structure and ground state.", "The magnetic order is undecided, since the lowest states are too close to rank with confidence. Its opposed Gd moments are equal, as in an antiferromagnet, and it counts as ferrimagnetic only because no symmetry relates their sites.", "The gap depends on the order: in r²SCAN and on the same k-points, another state, with a net moment of 7.0 μB per formula unit, has a gap that is 0.06 eV narrower."]}, "run_times": {"this_property": ["r²SCAN finite-difference Γ-point phonons with their ground state (22 atoms, 36 k-points, spin-polarised): 28 min on 16 vCPUs (AMD EPYC).", "r²SCAN single point with Berry-phase polarisation, 133 runs (22 atoms, 48 k-points, spin-polarised): 25 to 45 s each on 16 vCPUs (AMD EPYC), summing to 69 min.", "HSE06 single point (22 atoms, 12 k-points, spin-polarised): 43 s on 16 vCPUs (AMD EPYC).", "HSE06 DFPT permittivity and Born charges with their ground state (22 atoms, 12 k-points, spin-polarised): 19 min on 32 vCPUs (AMD EPYC).", "PBEsol single point (22 atoms, 36 k-points, spin-polarised): 42 s on 4 vCPUs (AMD EPYC).", "PBEsol single point (22 atoms, 144 k-points, spin-polarised): 38 s on 16 vCPUs (AMD EPYC).", "PBEsol single point (22 atoms, 144 k-points, spin-polarised): 53 s on 16 vCPUs (AMD EPYC).", "PBEsol single point with band energies, 2 runs (22 atoms, 144 k-points, spin-polarised): 83 s (bands at 31 k-points) and 97 s (bands at 146 k-points) on 16 vCPUs (AMD EPYC).", "PBEsol DFPT permittivity and Born charges with their ground state (22 atoms, 12 k-points, spin-polarised): 90 s on 16 vCPUs (AMD EPYC).", "PBEsol DFPT permittivity and Born charges with their ground state (22 atoms, 48 k-points, further k-points of its own for the field's response, spin-polarised): 2.8 min on 16 vCPUs (AMD EPYC).", "PBEsol relaxation (22 atoms, 36 k-points, spin-polarised, 6 steps): 33 s on 16 vCPUs (AMD EPYC).", "PBEsol single point with band energies, 2 runs (22 atoms, 144 k-points, spin-polarised): 61 s (bands at 38 k-points) and 1.7 min (bands at 146 k-points) on 16 vCPUs (AMD EPYC).", "PBEsol DFPT Γ-point phonons, permittivity and Born charges with their ground state (22 atoms, 60 k-points, further k-points of its own for the field's response, spin-polarised): 6.9 min on 16 vCPUs (AMD EPYC).", "Together these used 41 vCPU-hours."]}}